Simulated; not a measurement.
{"formula": "K2TiO2S", "space_group": "C2/c", "property": "band gap", "method": {"name": "HSE06, without phonons or spin–orbit coupling, but for the values that name the coupling", "program": "dft", "known_error": "In our tests on 25 oxides of early transition metals to which it gave 2 to 4 eV, HSE06 missed the measured gap, mostly an edge of absorption, by 0.4 eV on average, and was usually too wide."}, "notes": ["HSE06's band edges were sought on its k-mesh, at points where the ground state's bands lie at or near their edges, and where its own levels pointed to a narrower gap. So a place that symmetry doesn't fix is usually taken from those bands, and is only rough.", "Coordinates of k are in the reciprocal axes of the conventional cell."], "structure": {"cell": {"a": 10.14, "b": 8.323, "c": 5.45, "beta": 90.12}, "sites": [["K", "8f", 0.1753, 0.1619, 0.2561], ["Ti", "4e", 0, 0.5615, 0.25], ["O", "8f", 0.1223, 0.4794, 0.4781], ["S", "4e", 0, 0.8362, 0.25]], "relaxed_in": "r²SCAN", "starting_structure": "a calculated one, made by putting other elements into a structure from the Materials Project or the Crystallography Open Database and relaxing it with the learned potential PET-OMat"}, "values": {"band_gap_eV": 3.84, "gap_type": "indirect", "valence_top_at": "Γ", "conduction_bottom_at": "near k = (0.78, 0, −0.14)", "least_direct_gap_eV": 3.88, "least_direct_gap_at": "near k = (0.89, 0, −0.12)", "band_gap_with_spin_orbit_eV": 3.84}, "ground_state": {"method": "r²SCAN", "program": "dft", "energy_above_hull_meV_per_atom": 0, "band_gap_eV": 2.96, "magnetic_order": "none"}, "notes_on_the_results": {"notes": ["Spin–orbit coupling doesn't change the gap in r²SCAN on this structure, and so is taken not to change HSE06's."]}, "run_times": {"this_property": ["HSE06 single point with band energies (12 atoms, 50 k-points, bands at 6 k-points): 18 s on 16 vCPUs (Intel Xeon).", "r²SCAN+SOC single point with band energies (12 atoms, 48 k-points, with a search for the band edges over many further k-points): 12 s on 16 vCPUs (Intel Xeon).", "Together these used 8.0 vCPU-minutes.", "Of these, the runs added for a study of the band edges with spin–orbit coupling (methods run: r²SCAN+SOC) used 3.2 vCPU-minutes.", "A calculation may also rest on runs that weren't added for it."]}}